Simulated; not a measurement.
{"formula": "RbFeCl3·2H2O", "space_group": "Pcca", "property": "band gap and magnetic moments under pressure", "method": {"name": "r²SCAN+U (U = 2.5 eV on Fe), from cells of slightly less and more volume with the shape and atoms relaxed, at 0 K", "program": "dft", "known_error": "In our tests of r²SCAN on nine mostly stiff crystals without moments, the gap's dE/d ln V was on average 1.0 eV from the measured one and its dE/dP 7 meV per GPa, though a soft crystal's error per GPa can be many times that, and those tests say nothing of a magnet's slopes."}, "notes": ["The remaining notes are on the crystal's structure and ground state.", "In our tests on five chlorides and bromides, the gap in r²SCAN with a U was up to 1.5 eV too narrow.", "r²SCAN+U can choose the wrong magnetic order, or give one to a crystal that really has none."], "caution": "Some of these results are doubtful; see the notes after them.", "structure": {"cell": {"a": 8.923, "b": 6.907, "c": 11.308}, "sites": [["Rb", "4d", 0.25, 0, 0.1517], ["Fe", "4c", 0, 0.4693, 0.25], ["O", "8f", 0.0717, 0.3146, 0.8691], ["H", "8f", 0.0227, 0.3041, 0.9462], ["H", "8f", 0.1791, 0.299, 0.8835], ["Cl", "4e", 0.25, 0.5, 0.1486], ["Cl", "8f", 0.0869, 0.2129, 0.3904]], "relaxed_in": "r²SCAN+U (U = 2.5 eV on Fe)", "starting_structure": "a measured one, of the deuterated compound, from the Crystallography Open Database"}, "values": {"gap_slope_with_pressure_meV_per_GPa": 3.6, "gap_slope_with_log_volume_eV": -0.07, "least_direct_gap_slope_with_log_volume_eV": -0.07, "log_moment_slope_with_log_volume": 0.0, "hydrostatic_bulk_modulus_GPa": 20.1}, "ground_state": {"method": "r²SCAN+U", "program": "dft", "energy_above_hull_meV_per_atom": 0, "band_gap_eV": 3.38, "magnetic_order": "antiferromagnetic"}, "notes_on_the_results": {"notes": ["With 2% less and more volume (steps of 0.02 in ln V), and the shape and atoms relaxed, in the same magnetic order, the pressure changes by +0.43 and −0.38 GPa, which is a bulk modulus of 20.1 GPa. Each 1% of volume changes a by 0.16%, b by 0.50% and c by 0.35%.", "The r²SCAN+U gap changes by +1 meV when squeezed and by −2 meV when stretched, so dE/d ln V is −0.07 eV and dE/dP is 3.6 meV per GPa.", "The gap stays direct, so the least direct gap has nearly the same slope.", "The integral of the spin density's size, which is 0.36 μB per atom, changes by 0.00% when squeezed and by 0.00% when stretched, so d ln m/d ln V is 0.00.", "In this method a strain lowers the structure's energy, so it is mechanically unstable, and these results are for it with its symmetry kept.", "A slope of under 1 eV in the volume is within the method's error, so even its sign is unsure."]}, "run_times": {"this_property": ["r²SCAN+U relaxation in a fixed cell, 6 runs (44 atoms, 72 k-points, spin-polarised): from 48 s (2 steps) to 3.1 min (5 steps) on 16 vCPUs, summing to 13 min.", "r²SCAN+U single point with band energies, 3 runs (44 atoms, 72 k-points, bands at 33 k-points, spin-polarised): 69 s to 1.8 min each on 16 vCPUs, summing to 4.7 min.", "Together these used 4.6 vCPU-hours."]}}